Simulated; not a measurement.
{"formula": "CuGaSnSe4", "space_group": "I-4", "property": "second-order optical susceptibility", "method": {"name": "r²SCAN perturbation theory to third order, for the electrons at low frequency with the ions held, on the structure from r²SCAN+rVV10", "program": "The DFT code, with our own scripts for the figures over directions", "known_error": "In our tests on CdTe, ZnGeP₂, GaAs and ZnO, whose gaps in r²SCAN are under 1.5 eV, the largest entries were 1.2, 1.2, 1.35 and 3.2 times those measured with infrared light (ZnO's by Zu et al., arXiv:2304.14532), and a smaller entry was far rougher."}, "notes": ["The response has local fields but no excitons, and keeps r²SCAN's own gap, which is about 0.8 eV on its k-mesh, though a mesh can miss the band edges.", "d is half of χ⁽²⁾, in Voigt's notation with x, y and z along a, b and c. Symmetry, and Kleinman's at low frequency, gives the entries that aren't listed, and all change sign in the inverted crystal.", "A powder's d is Kurtz and Perry's root mean square over orientations, which ignores phase matching. The largest d is a size, without its sign.", "Copper's filled 3d levels lie too high in r²SCAN, which often makes the gap far too narrow, so the electrons' response may be several times too large.", "The values leave out spin–orbit coupling.", "The remaining notes are on the crystal's structure and ground state.", "r²SCAN+rVV10 puts Cu's and Ag's filled d levels too high, so such a compound's gap is typically 0.6 to 1.1 eV too narrow, and can close."], "values": {"powder_d_pm_per_V": 89.1, "largest_d_with_pump_and_harmonic_polarised_alike_pm_per_V": 122, "light_polarised_for_that_d": "at θ = 55° from z and φ = −38° from x", "d_pm_per_V": {"d14": -102, "d31": 25.5}, "refractive_indices_for_light_polarised": {"across c": 3.016, "along c": 3.062}, "miller_ratio_pm_per_V": 0.162}, "structure": {"cell": {"a": 5.562, "c": 11.108}, "sites": [["Cu", "2a", 0, 0, 0], ["Ga", "2b", 0, 0, 0.5], ["Sn", "2c", 0, 0.5, 0.25], ["Se", "8g", 0.2249, 0.2737, 0.8746]], "relaxed_in": "r²SCAN+rVV10", "starting_structure": "a calculated one from the Materials Project"}, "ground_state": {"method": "r²SCAN+rVV10", "program": "dft", "energy_above_hull_meV_per_atom": 12, "magnetic_order": "none"}, "notes_on_the_results": {"notes": ["Miller's ratio is the powder's d over the cube of the mean linear susceptibility. The run bounds its own numerical error at 0.01 pm/V in an entry of d."]}, "run_times": {"this_property": ["r²SCAN DFPT Raman tensors and χ⁽²⁾ with their ground state (7 atoms, 4×4×4 k-mesh, 10×10×10 k-mesh for the density and further k-points of its own for the field's response): 17 min on 16 vCPUs (Intel Xeon)."]}}